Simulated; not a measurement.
{"formula": "VWSe2S2", "space_group": "P-6m2", "property": "magnetic ground state among collinear orders", "method": {"name": "r²SCAN+rVV10", "program": "dft", "known_error": "On insulators without a U in our tests, it told rightly whether a magnet has a net moment or is an antiferromagnet in 124 of 135, missed measured ordered moments by 0.4 μB on average, and gave an order to 9 of 22 that really have none. Its competing phases and elements may have used one too. Put on one zero, their energies agreed within 0.13 meV per atom in nine of ten, but about one magnetic run in fifty ended in another state."}, "notes": ["The moments are spins alone, and a site's is that within a sphere whose radius is about 0.4 of its atom's shortest bond.", "The values with spin–orbit coupling rest on a further run, with no atom moved and the spins started along c. All the others leave it out."], "caution": "Some of these results are doubtful; see the notes after them.", "values": {"magnetic_order": "ferromagnetic", "kind_of_order_is_decided_in_this_method": false, "net_moment_μB_per_formula_unit": 1.0, "magnetisation_T": 0.1, "site_moments_μB": {"V": 0.99, "Se": -0.08}, "with_spin_orbit": {"sizes_of_spin_moments_μB": {"V": 0.98}, "net_spin_moment_μB_per_formula_unit": 1.0}, "without_it_on_the_same_k_points": {"sizes_of_spin_moments_μB": {"V": 0.99}, "net_spin_moment_μB_per_formula_unit": 1.0}, "list_of_orders": [{"order": "spins opposed in none of the V–V pairs at 3.24 Å and all at 12.71 Å", "energy_meV_per_magnetic_atom": 0.0}, {"order": "spins opposed in none of the V–V pairs at 3.24 Å and half at 12.71 Å", "energy_meV_per_magnetic_atom": 0.0}, {"order": "parallel spins", "energy_meV_per_magnetic_atom": 0}, {"order": "spins opposed in 1/3 of the V–V pairs at 3.24 Å and none at 12.71 Å (0.4 to 1.1 μB on V)", "energy_meV_per_magnetic_atom": 38}]}, "structure": {"cell": {"a": 3.238, "c": 12.707}, "sites": [["V", "1a", 0, 0, 0], ["W", "1d", "1/3", "2/3", 0.5], ["Se", "2h", "1/3", "2/3", 0.1265], ["S", "2g", 0, 0, 0.3788]], "relaxed_in": "r²SCAN+rVV10", "starting_structure": "a calculated one, made by putting other elements into a structure from the Materials Project or the Crystallography Open Database and relaxing it with the learned potential PET-OMat"}, "ground_state": {"method": "r²SCAN+rVV10", "program": "dft", "energy_above_hull_meV_per_atom": 21}, "notes_on_the_results": {"notes": ["By their coarse meshes of k-points, the list's energies can be several meV off.", "The magnetic order is undecided, since the lowest states are too close to rank with confidence. One of them has opposed spins and no net moment, and the values are for another.", "This is the lowest state found from 11 collinear starts. The list's distances and energies, per V, are from rougher runs with fewer k-points, on the structure relaxed from parallel spins. With the full k-points, and relaxed only where that promised a gain, the best other state lies within 0.1 meV per V of it. The list leaves out further states, from +102 up.", "The V ions lie on a symmetry axis and, by a rough count from the net moment, may have their d level partly filled, and no run started from a Jahn–Teller distortion that alternates from ion to ion. So r²SCAN+rVV10 could have missed a gap that needs such a distortion, or an order of the orbitals or charges.", "Calculated moments can open a gap as narrow as this crystal's in one that is really a metal, as r²SCAN's do in TaSe₂, though a real gap may also be wider."]}}